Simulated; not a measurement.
{"formula": "Ga2Al3", "space_group": "R-3m", "property": "optical response and colour of a metal", "method": {"name": "r²SCAN", "program": "dft", "known_error": "In our tests on 21 metals, its reflectance near 633 nm missed the measured one by 4 percentage points in the median, but by 19 to 28 in copper, TiN and AuAl₂, and in an earlier test by 38 in VN."}, "notes": ["The spectrum is that of independent particles, without local fields or spin–orbit coupling. The free electrons' damping isn't calculated, but taken as 0.1 eV. The transitions between bands are smeared by 0.1 eV, and their lifetimes, which would smooth peaks and dips, are left out.", "A reflectance is a flat surface's at normal incidence, and the colour is that of its mirror reflection in daylight. They and ε are means over polarisations. The film is free-standing and has that mean ε, and the sunlight is AM1.5G. The sphere is far smaller than the wavelength, and a value for a range is a mean over photon energy.", "The lowest plasmon is taken as the first energy at which ε₁ rises through zero with an ε₂ under 2, or under 5 if that zero is sharp. The strongest peak of energy loss can lie far higher. Over 8 eV ε₁ often grazes zero, so the plasmon can be many eV wide, and another zero could have counted. Its energy hasn't been tested against measurement."], "structure": {"cell": {"a": 2.865, "c": 34.611}, "sites": [["Ga", "6c", 0, 0, 0.4002], ["Al", "3a", 0, 0, 0], ["Al", "6c", 0, 0, 0.1996]], "relaxed_in": "r²SCAN", "starting_structure": "a calculated one from the Alexandria database"}, "values": {"unscreened_plasma_energy_of_free_electrons_eV": 12.07, "least_unscreened_plasma_energy_over_polarisations_eV": 11.83, "polarisation_of_plasmon_and_onset": "none, as they are those of the mean ε", "lowest_plasmon_eV": 14.88, "interband_onset_eV": null, "reflectance_percent": {"450 nm": 93, "550 nm": 93, "633 nm": 92, "650 nm": 92}, "permittivity_at_633_nm": {"ε1": -62, "ε2": 23}, "interband_ε2": {"0.5 eV": 138, "0.75 eV": 92, "1 eV": 39, "1.25 eV": 44, "1.5 eV": 48, "2 eV": 19, "3 eV": 5.1, "5 eV": 1.1}, "plasmonic_quality_−ε1/ε2_at_633_nm": 2.8, "colour_CIELAB": {"L*": 97, "a*": 0, "b*": 0, "C*": 0}, "sunlight_absorbed_by_an_opaque_piece_percent": 7, "daylight_through_a_10_nm_film_percent": 7, "width_of_hyperbolic_range_eV": 0.0, "absorption_of_a_small_sphere_in_water_um2_per_um3": {"400 to 700 nm": 1.9, "700 to 1350 nm": 0.65}, "mean_interband_ε2_from_800_to_2500_nm": 68}, "ground_state": {"method": "r²SCAN", "program": "dft", "energy_above_hull_meV_per_atom": 73, "magnetic_order": "none"}, "notes_on_the_results": {"notes": ["The free electrons' plasma energy is 12.07 eV (11.8 across c and 12.5 along c). With the transitions between bands, the lowest plasmon lies at 14.88 eV, where the mean ε₁ rises through zero and ε₂, with the free electrons' part, is 0.03.", "Up to 8 eV, the mean ε₂ of the transitions between bands has a local peak of 58 at 1.4 eV. It is already over 1 at 0.3 eV, the lowest energy that is looked at, so no onset is given. A clear window, in which it stays under 1 just above the plasmon, is looked for only where the plasmon lies under 5 eV.", "The absorption of a small sphere of it in water has no strong, clear peak between 0.5 and 5 eV, but rises to 17 μm² per μm³ by 5 eV. The sphere's plasmon needs ε₁ near −3.5 and a small ε₂."]}, "run_times": {"this_property": ["r²SCAN single point with independent-particle optics (5 atoms, 675 k-points, 47 bands, k·p interpolation between the k-points): 2.2 min on 4 vCPUs (AMD EPYC)."]}}